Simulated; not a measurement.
{"material": "amorphous Sb₃₃Ge₅Te₆₂", "family": "selector and phase-change alloys", "design": {"base": "Te", "second": "Ge", "second_percent": 5, "third": "Sb", "third_percent": 33, "fourth": null, "fourth_percent": 0}, "nominal_atomic_percent": {"Ge": 5.0, "Sb": 33.0, "Te": 62.0}, "method": "One cell of this glass, which learned potentials quenched from the melt and DFT then relaxed. One cell's values scatter about the glass's. The melts were cooled under a load, which was chosen to bring six trial glasses near their measured densities. So fast a quench leaves more disorder than a real glass has, and the composition may really crystallise or unmix. VASP then calculated the cells in r²SCAN+rVV10 at one k-point, without spin. A cell counts as relaxed if no force is over 0.15 eV/Å. A learned potential proposes how the ions follow a strain or a field, and directions in which it slides are pinned. That can leave one cell's modulus a fifth too high. The moduli are Voigt's averages, an upper bound. Neighbours are counted within 0.4 Å of the sum of their covalent radii but not across four-membered rings, and their means are over the atoms. The mean bond length averages each kind of bond's median. The formation energy is from the elements' crystals and molecules, whose runs had their own cutoff and k-meshes, with no correction. The electrons' responses are plain r²SCAN's. The spectrum is of independent electrons on a finer mesh, with the empty bands raised by HSE06's shift. Tauc's line is fitted where α is 100,000 to 400,000 per cm. The index is at 1550 nm, from that spectrum alone. The index leaves out the defects' absorption, below the Tauc gap or under 0.25 eV in r²SCAN. A nearly gapless cell's index can be a fifth from the others'.", "check_against_measurements": {"summary": "Against measurements on chalcogenide films and glasses, this method's mean error, and its root-mean-square error in a change, were: density 3% low and 4% (32 cases, and 1 with no value); Young's modulus 14% low and 20% (32 cases); index 7% high and 11% (18 cases); dielectric constant κ 4% high and 24% (8 cases, and 2 with no value); Tauc gap 22% low and 29% (27 cases). Over amorphous materials of all sorts, they were 1% high and 2% for 50 bond lengths, and 1% high and 13% for 53 coordination numbers. Between like materials the Tauc gap did no better than predicting no change. There were too few cases to judge dielectric constant κ. No formation energy or thermal conductivity was compared.", "properties": {"density": {"bar": "met", "least_change_taken_as_resolved": "10%"}, "Young's modulus": {"bar": "missed, with an error in a change of 20%, against a bar of 13% and 44% for predicting no change", "least_change_taken_as_resolved": "22%"}, "refractive index": {"bar": "missed, with an error in a change of 11%, against a bar of 3.5% and 22% for predicting no change", "least_change_taken_as_resolved": "13%"}, "mean bond length": {"bar": "missed, with an error in a change of 2.7% among films, against a bar of 2% and 22% for predicting no change", "least_change_taken_as_resolved": "4%"}, "mean coordination number": {"bar": "missed, with an error in a change of 13% (15% among films), against a bar of 10% and 69% for predicting no change", "least_change_taken_as_resolved": "17%"}}, "failed": {"Tauc gap, between like materials": "an error in a change of 29%, against a bar of 9% and 24% for predicting no change"}}, "atoms_in_the_cell": {"Ge": 5, "Sb": 32, "Te": 61}, "density_g_per_cm3": 5.709, "youngs_modulus_gpa": 18.728, "mean_coordination": 2.592, "mean_bond_length_angstrom": 2.865, "formation_energy_ev_per_atom": 0.008, "static_dielectric_constant": 40.592, "refractive_index": 4.522, "tauc_gap_ev": 0.799, "bulk_modulus_gpa": 15.52, "shear_modulus_gpa": 7.209, "electronic_dielectric_constant": 17.436, "hse06_gap_between_levels_at_gamma_ev": 0.984, "failures": [], "structure_from_the_learned_potential": {"cubic_cell_side_angstrom": 14.9, "positions_angstrom": {"Ge": [[12.623, 3.533, 7.028], [5.724, 0.71, 4.563], [11.189, 9.476, 8.251], [1.808, 5.01, 9.095], [4.931, 11.027, 13.069]], "Sb": [[0.705, 0.07, 7.461], [5.917, 3.199, 10.095], [14.174, 11.159, 4.59], [7.183, 9.168, 10.008], [4.655, 3.24, 1.711], [0.311, 14.543, 0.564], [7.848, 3.87, 13.655], [5.805, 11.378, 1.742], [0.552, 6.262, 12.652], [9.088, 12.28, 8.497], [13.223, 6.238, 8.069], [8.385, 9.296, 14.015], [9.245, 4.663, 8.258], [7.278, 13.879, 13.122], [11.636, 8.015, 12.575], [10.318, 9.087, 4.203], [6.683, 4.634, 5.401], [2.608, 13.558, 3.947], [10.94, 12.226, 13.427], [12.975, 12.912, 10.086], [10.812, 13.577, 4.632], [9.206, 0.796, 1.566], [2.59, 9.55, 3.522], [12.03, 1.558, 13.773], [4.208, 11.967, 9.088], [1.873, 13.546, 11.555], [1.984, 8.558, 8.547], [3.902, 1.676, 13.251], [12.713, 5.691, 4.193], [5.126, 7.244, 1.142], [13.721, 1.846, 3.642], [1.828, 5.419, 3.376]], "Te": [[8.605, 2.841, 11.032], [8.626, 9.731, 7.345], [0.667, 11.558, 2.148], [14.267, 12.87, 12.683], [3.069, 6.709, 10.619], [14.323, 13.993, 5.108], [2.815, 10.807, 11.354], [4.819, 11.207, 4.366], [6.905, 4.987, 1.735], [5.165, 4.487, 12.731], [5.034, 9.485, 8.043], [9.086, 6.204, 5.899], [8.735, 12.388, 0.291], [3.598, 10.105, 0.47], [0.476, 12.332, 8.71], [1.757, 10.502, 6.094], [11.54, 11.434, 2.891], [11.615, 12.377, 7.104], [5.756, 8.515, 12.625], [7.244, 2.568, 7.306], [12.445, 8.615, 5.996], [11.194, 3.23, 4.782], [5.21, 0.47, 11.046], [6.663, 12.002, 10.483], [11.016, 7.013, 2.369], [5.193, 6.106, 7.38], [12.408, 14.629, 1.427], [11.644, 4.025, 12.078], [7.444, 8.872, 1.897], [13.1, 0.837, 10.209], [9.732, 14.565, 11.937], [9.019, 6.711, 12.933], [1.565, 2.231, 11.597], [2.737, 5.163, 0.706], [1.598, 1.168, 2.603], [8.203, 12.53, 4.411], [0.156, 2.946, 6.022], [4.093, 2.971, 4.491], [12.889, 5.694, 13.947], [7.324, 13.669, 6.739], [10.877, 6.901, 9.5], [14.328, 4.572, 10.134], [10.009, 10.433, 11.387], [11.359, 9.534, 0.04], [4.342, 7.131, 3.906], [0.158, 7.688, 3.319], [6.998, 6.043, 9.476], [14.106, 8.872, 9.188], [14.086, 4.281, 2.162], [14.857, 2.243, 14.204], [6.854, 1.279, 14.784], [4.826, 14.47, 2.27], [8.083, 1.876, 3.903], [3.372, 14.679, 6.553], [11.471, 1.38, 8.036], [10.504, 3.167, 0.703], [0.432, 8.078, 0.075], [2.906, 2.669, 8.951], [14.699, 8.93, 12.292], [3.114, 13.816, 14.102], [1.522, 6.318, 6.829]]}}, "structure_relaxed_by_dft": {"cubic_cell_side_angstrom": 15.187, "positions_angstrom": {"Ge": [[12.915, 3.528, 7.177], [5.815, 0.656, 4.649], [11.462, 9.675, 8.301], [1.671, 5.134, 9.422], [5.151, 11.487, 13.303]], "Sb": [[0.871, 0.111, 7.728], [6.092, 3.408, 10.397], [14.398, 11.341, 4.805], [7.208, 9.384, 10.304], [5.339, 3.277, 1.86], [0.243, 14.691, 0.552], [8.565, 4.104, 13.57], [5.941, 12.058, 1.994], [0.227, 6.294, 13.173], [9.424, 12.574, 8.543], [13.377, 6.141, 8.196], [8.531, 9.559, 14.475], [9.278, 4.839, 8.11], [7.42, 14.195, 13.132], [11.569, 8.019, 12.672], [10.541, 9.107, 4.314], [6.453, 4.911, 5.597], [2.5, 13.859, 4.155], [11.056, 12.374, 13.42], [13.333, 13.112, 10.159], [11.06, 13.651, 4.517], [9.198, 0.694, 1.551], [2.729, 9.811, 3.499], [12.212, 1.424, 14.335], [4.327, 12.189, 9.31], [1.861, 13.903, 11.728], [2.004, 8.716, 9.037], [3.92, 1.827, 13.45], [13.001, 5.618, 4.244], [5.357, 7.426, 1.295], [14.05, 1.691, 3.78], [1.99, 5.446, 3.299]], "Te": [[8.846, 2.914, 11.011], [8.888, 10.017, 7.457], [0.649, 11.763, 2.38], [14.544, 13.157, 12.829], [2.895, 6.784, 11.058], [14.739, 14.217, 5.418], [2.933, 11.21, 11.687], [4.874, 11.472, 4.544], [7.218, 5.365, 1.843], [5.69, 4.624, 13.02], [5.032, 9.66, 8.293], [8.849, 6.516, 5.905], [8.856, 12.502, 0.033], [3.876, 10.851, 0.513], [0.609, 12.569, 8.892], [1.646, 10.347, 6.11], [11.716, 11.413, 2.898], [11.903, 12.673, 7.125], [5.715, 8.903, 12.825], [7.294, 2.746, 7.318], [12.714, 8.662, 6.041], [11.418, 3.36, 4.998], [5.297, 0.599, 11.33], [6.891, 12.228, 10.547], [11.35, 7.041, 2.489], [5.061, 6.185, 7.75], [12.734, 14.761, 1.582], [11.749, 3.891, 12.585], [7.629, 9.143, 2.001], [13.376, 0.76, 10.397], [9.988, 14.746, 12.022], [8.911, 6.928, 12.797], [1.551, 2.283, 11.804], [3.124, 4.932, 0.798], [1.525, 1.081, 2.647], [8.39, 12.812, 4.505], [0.15, 2.927, 6.196], [4.196, 2.907, 4.468], [12.743, 5.782, 14.385], [7.81, 14.181, 6.799], [11.036, 7.046, 9.487], [14.447, 4.674, 10.407], [10.107, 10.499, 11.503], [11.417, 9.561, 15.086], [4.416, 7.291, 4.003], [0.366, 7.75, 2.59], [7.153, 6.154, 9.596], [14.373, 8.901, 9.763], [14.424, 4.158, 2.239], [14.994, 2.119, 14.529], [7.225, 1.32, 14.781], [4.707, 14.758, 2.346], [7.914, 2.138, 3.584], [3.486, 14.999, 6.709], [11.62, 1.587, 8.418], [10.789, 2.978, 1.107], [1.133, 8.304, 15.17], [2.816, 2.793, 9.272], [14.783, 8.979, 12.534], [3.043, 14.362, 14.307], [1.618, 6.563, 7.195]]}}, "run_times": ["melt and quench on a learned NEP in LAMMPS, and an anneal on PET-MAD-S 1.6, 6 runs (98 to 102 atoms): 920 to 996 s each on 4 vCPUs (Intel Xeon).", "r²SCAN+rVV10 relaxation in VASP, 6 runs (98 to 102 atoms): 583 to 1,821 s each on 16 vCPUs (AMD EPYC, Intel Xeon).", "r²SCAN response to a field in VASP, 3 runs (98 to 102 atoms): 1,963 to 6,406 s each on 16 vCPUs (AMD EPYC, Intel Xeon).", "r²SCAN+rVV10 force constants in VASP, 3 runs (98 to 102 atoms): 505 to 603 s each on 16 vCPUs (AMD EPYC, Intel Xeon).", "r²SCAN+rVV10 elastic constants in VASP, 6 runs (98 to 102 atoms): 1,008 to 2,151 s each on 16 vCPUs (AMD EPYC, Intel Xeon).", "HSE06 levels in VASP, 4 runs (98 to 102 atoms): 163 to 291 s each on 16 vCPUs (AMD EPYC, Intel Xeon).", "r²SCAN optical spectrum in VASP, 4 runs (98 to 102 atoms): 449 to 833 s each on 16 vCPUs (AMD EPYC, Intel Xeon).", "r²SCAN response to a field in VASP, with no result: 172 s on 16 vCPUs (Intel Xeon)."]}